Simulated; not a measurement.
{"formula": "V3Co3Ga2", "space_group": "Pn-3m", "property": "optical response and colour of a metal", "method": {"name": "r²SCAN", "program": "dft", "known_error": "In our tests on 21 metals, its reflectance near 633 nm missed the measured one by 4 percentage points in the median, but by 19 to 28 in copper, TiN and AuAl₂, and in an earlier test by 38 in VN."}, "notes": ["The spectrum is that of independent particles, without local fields or spin–orbit coupling. The free electrons' damping isn't calculated, but taken as 0.1 eV. The transitions between bands are smeared by 0.1 eV, and their lifetimes, which would smooth peaks and dips, are left out.", "A reflectance is a flat surface's at normal incidence, and the colour is that of its mirror reflection in daylight. They and ε are means over polarisations. The film is free-standing and has that mean ε, and the sunlight is AM1.5G. The sphere is far smaller than the wavelength, and a value for a range is a mean over photon energy.", "These are the figures of the magnetic order that is given, and can change much with that order. The plasma energy and colour can be far off if the moments are false.", "The lowest plasmon is taken as the first energy at which ε₁ rises through zero with an ε₂ under 2, or under 5 if that zero is sharp. The strongest peak of energy loss can lie far higher. Over 8 eV ε₁ often grazes zero, so the plasmon can be many eV wide, and another zero could have counted. Its energy hasn't been tested against measurement.", "The remaining notes are on the crystal's structure and ground state.", "r²SCAN puts the magnetic metals Cr, Fe and Co too low in energy beside many of their compounds, so one that has been made can seem unstable, most of all where that element is among its competing phases.", "r²SCAN can give a metal moments that are too large, or that the real one lacks, and can choose the wrong order."], "structure": {"origin_choice": 2, "cell": {"a": 5.777}, "sites": [["V", "2a", 0.25, 0.25, 0.25], ["V", "4b", 0, 0, 0], ["Co", "6d", 0.25, 0.75, 0.75], ["Ga", "4c", 0.5, 0.5, 0.5]], "relaxed_in": "r²SCAN", "starting_structure": "a calculated one, made by putting other elements into a structure from the Materials Project or the Crystallography Open Database and relaxing it with the learned potential PET-OMat"}, "values": {"unscreened_plasma_energy_of_free_electrons_eV": 2.87, "lowest_plasmon_eV": 17.02, "interband_onset_eV": null, "reflectance_percent": {"450 nm": 57, "550 nm": 64, "633 nm": 63, "650 nm": 62}, "permittivity_at_633_nm": {"ε1": 13, "ε2": 45}, "interband_ε2": {"0.5 eV": 78, "0.75 eV": 42, "1 eV": 25, "1.25 eV": 17, "1.5 eV": 19, "2 eV": 45, "3 eV": 19, "5 eV": 8.0}, "colour_CIELAB": {"L*": 84, "a*": -1, "b*": 5, "C*": 5}, "sunlight_absorbed_by_an_opaque_piece_percent": 42, "daylight_through_a_10_nm_film_percent": 12, "absorption_of_a_small_sphere_in_water_um2_per_um3": {"400 to 700 nm": 9.9, "700 to 1350 nm": 3.8}, "mean_interband_ε2_from_800_to_2500_nm": 32}, "ground_state": {"method": "r²SCAN", "program": "dft", "energy_above_hull_meV_per_atom": 51, "magnetic_order": "ferrimagnetic"}, "notes_on_the_results": {"notes": ["The mean ε₁ first rises through zero at 1.04 eV, but with an ε₂ of 24 that is too damped to count as a plasmon. The lowest zero that is sharp, or has little loss, is the plasmon at 17.02 eV.", "Up to 8 eV, the mean ε₂ of the transitions between bands has a local peak of 45 at 2.0 eV. It is already over 1 at 0.3 eV, the lowest energy that is looked at, so no onset is given. A clear window, in which it stays under 1 just above the plasmon, is looked for only where the plasmon lies under 5 eV.", "Between 0.5 and 5 eV, a small sphere of it in water absorbs with its most prominent peak at 1.14 eV, where its cross-section for each volume is 5.2 μm² per μm³ and ε is 5.2 + 20i. By 5 eV that cross-section has risen further, to 67. The sphere's plasmon needs ε₁ near −3.5 and a small ε₂."]}, "run_times": {"this_property": ["r²SCAN single point with independent-particle optics (16 atoms, 432 k-points, 244 bands, k·p interpolation between the k-points, spin-polarised): 6.0 min on 4 vCPUs (AMD EPYC)."]}}